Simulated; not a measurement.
{"formula": "MgCo3FeO8", "space_group": "C2/m", "property": "electric field gradients and quadrupole couplings", "method": {"name": "r²SCAN+U (U = 2.3 eV on Co and 2.5 eV on Fe)", "program": "dft", "known_error": "In our tests on 74 crystals, none a known magnet or with a U, 83 quadrupole couplings lay typically 10% from the measured ones, but small ones can be far off, and in four salts with nearly degenerate d orbitals Fe's Mössbauer splittings were mostly 1.6 to 3 times too large."}, "notes": ["The gradients are for atoms at rest. Vzz is the tensor's principal value of largest size. A coupling is the size of eQVzz/h, for the isotope's tabulated quadrupole moment Q (Stone, IAEA, INDC(NDS)-0833, 2021). A site's number counts its element's sites in the structure's order.", "The gradients are those of the magnetic state, whose order, uneven filling of the orbitals or slight distortion can give a site a gradient or an asymmetry that the structure's symmetry forbids. Where it makes a site's atoms differ, the largest is given. An NQR line leaves out the hyperfine field of that order, which would split it.", "The remaining notes are on the crystal's structure and ground state.", "In our tests on oxides, the gap in r²SCAN with a U missed measured ones by 0.5 eV on average, and was about as often too wide as too narrow.", "r²SCAN+U can choose the wrong magnetic order, or give one to a crystal that really has none."], "caution": "The crystal's structure or ground state is in some doubt; see the notes after the results.", "structure": {"cell": {"a": 9.876, "b": 5.685, "c": 5.837, "beta": 123.64}, "sites": [["Mg", "2a", 0, 0, 0], ["Co", "2c", 0, 0, 0.5], ["Co", "4f", 0.25, 0.25, 0.5], ["Fe", "2d", 0, 0.5, 0.5], ["O", "4i", 0.2317, 0, 0.6902], ["O", "4i", 0.2542, 0, 0.2898], ["O", "8j", 0.0219, 0.2375, 0.292]], "relaxed_in": "r²SCAN+U (U = 2.3 eV on Co and 2.5 eV on Fe)", "starting_structure": "a calculated one from the Materials Project"}, "values": {"sites": {"Mg": {"Vzz_1e21_V_per_m2": -1.07, "asymmetry": 0.55, "isotope": "25Mg", "quadrupole_coupling_size_MHz": 5.15, "highest_NQR_line_MHz": 1.47}, "Co1": {"Vzz_1e21_V_per_m2": -2.33, "asymmetry": 0.77, "Vzz_axis": "at 52° to its shortest bond (to O)", "isotope": "59Co", "quadrupole_coupling_size_MHz": 23.6, "highest_NQR_line_MHz": 4.74}, "Co2": {"Vzz_1e21_V_per_m2": 13.6, "asymmetry": 0.59, "Vzz_axis": "at 55° to its shortest bond (to O)", "isotope": "59Co", "quadrupole_coupling_size_MHz": 138, "highest_NQR_line_MHz": 28.5}, "Fe": {"Vzz_1e21_V_per_m2": 3.05, "asymmetry": 0.07}, "O1": {"Vzz_1e21_V_per_m2": -4.38, "asymmetry": 0.6, "isotope": "17O", "quadrupole_coupling_size_MHz": 2.71, "highest_NQR_line_MHz": 0.767}, "O2": {"Vzz_1e21_V_per_m2": -5.72, "asymmetry": 0.63, "isotope": "17O", "quadrupole_coupling_size_MHz": 3.54, "highest_NQR_line_MHz": 0.996}, "O3": {"Vzz_1e21_V_per_m2": 5.42, "asymmetry": 0.78, "isotope": "17O", "quadrupole_coupling_size_MHz": 3.36, "highest_NQR_line_MHz": 0.921}}}, "ground_state": {"method": "r²SCAN+U", "program": "dft", "energy_above_hull_meV_per_atom": 99, "magnetic_order": "antiferromagnetic", "kind_of_order_is_decided_in_this_method": false}, "notes_on_the_results": {"notes": ["By Löwdin's projections, Co1's d orbitals hold 7.30 electrons, and dxy + dx²−y² − (dxz + dyz)/2 − dz² is −0.13, with z along the axis of Vzz; Co2's d orbitals hold 7.08 electrons, and dxy + dx²−y² − (dxz + dyz)/2 − dz² is +0.39, with z along the axis of Vzz. These counts move charge from anions to cations, so they compare only between sites with like neighbours, and to about 0.03 electron. A positive imbalance makes Vzz more positive, but uneven p orbitals, which aren't counted, often outweigh it.", "The remaining notes are on the crystal's structure and ground state.", "The crystal's structure is within 0.1 Å of space group R-3m.", "The magnetic order is undecided, since the lowest states are too close to rank with confidence.", "The gap depends on the order: in r²SCAN+U, though by rougher runs, another state, with a net moment of 5.0 μB per formula unit, has a gap that is about 0.3 eV narrower.", "The electrons with a U may settle in several states, and this is the lowest that a search found in this cell."]}, "run_times": {"this_property": ["r²SCAN+U single point with electric field gradients (26 atoms, 150 k-points, spin-polarised): 3.4 min on 16 vCPUs (Intel Xeon).", "r²SCAN+U single point (26 atoms, 150 k-points, spin-polarised): 3.0 min on 16 vCPUs (Intel Xeon).", "Together these used 1.7 vCPU-hours."]}}